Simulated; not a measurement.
{"formula": "Cs2LaCeS4", "space_group": "P-3m1", "property": "refractive index and optical absorption", "method": {"name": "r²SCAN+rVV10 by independent particles, moved to HSE06's gap, without excitons, local fields, phonons or spin–orbit coupling", "program": "dft", "known_error": "We have no test on magnets, and in our tests on 54 other crystals with direct gaps over 1.2 eV, it missed the refractive index measured below the gap by 3% on average."}, "notes": ["Spin–orbit coupling, which is left out, splits a partly filled f shell, and may change the gap and this spectrum markedly.", "The onsets share the error of HSE06's gap. We have no test on such magnets, and in our tests on 44 magnetic insulators of 3d metals HSE06 missed the measured gap by 0.7 eV on average.", "The remaining notes are on the crystal's structure and ground state.", "r²SCAN leaves the 4f electron of trivalent Ce at the Fermi level, which can make an insulator a metal. A partly filled 4f shell has several states in r²SCAN, and a calculation can end in one that is up to 0.1 eV per atom above the lowest.", "Beside the open 4f shell of trivalent Ce, Eu or Yb, the gap in r²SCAN+rVV10 usually opens at the 4f levels, and was 4 to 8 times too narrow in our tests on five oxides.", "r²SCAN+rVV10 can choose the wrong magnetic order, or give one to a crystal that really has none."], "caution": "Some of these results are doubtful; see the notes after them.", "structure": {"cell": {"a": 4.281, "c": 16.034}, "sites": [["Cs", "2d", "1/3", "2/3", 0.2512], ["La", "1a", 0, 0, 0], ["Ce", "1b", 0, 0, 0.5], ["S", "2d", "1/3", "2/3", 0.5932], ["S", "2d", "1/3", "2/3", 0.9043]], "relaxed_in": "r²SCAN+rVV10", "starting_structure": "a calculated one from the Open Quantum Materials Database"}, "values": {"refractive_index_at_long_wavelengths": 2.0, "electronic_permittivity": 4.0, "refractive_index_at_589_nm": 2.05, "refractive_index_at_589_nm_by_polarisation": {"across c": 2.08, "along c": 2.0}, "birefringence_at_long_wavelengths": 0.062, "birefringence_at_589_nm": 0.073, "abbe_number": 25, "onset_of_direct_absorption_at_1_per_μm_eV": 3.06, "onset_above_band_gap_eV": 0.14, "onset_of_direct_absorption_at_10_per_μm_eV": 5.32, "direct_absorption_at_589_nm_per_μm": 0, "efficiency_of_an_ideal_solar_cell_0.5_μm_thick_by_direct_absorption_percent": 3.0}, "ground_state": {"method": "r²SCAN+rVV10", "program": "dft", "energy_above_hull_meV_per_atom": 1, "magnetic_order": "ferromagnetic", "kind_of_order_is_decided_in_this_method": false}, "notes_on_the_results": {"notes": ["Every transition is moved up by 2.17 eV, which makes the least direct gap 2.93 eV, as in HSE06. That is also its band gap, to within 0.02 eV.", "The transition across r²SCAN+rVV10's least direct gap, at M, is weak: its Kane energy 2|p|²/m is 0.02 eV, as a mean over polarisations (0.02 across c and 0.01 along c). The first transition at that point whose mean Kane energy is 1 eV or more lies 2.28 eV higher.", "Some polarisation reaches 1 per μm at 3.05 eV, but from 3.24 to 3.40 eV none does, and only at 3.57 eV do they all. By axis, it is first reached at 3.05 eV across c and 3.57 eV along c. In between, the strongest absorption falls back to 0.55 per μm, at 3.31 eV.", "Up to 10 eV, the mean ε₂, smoothed by 0.1 eV, has peaks of 0.23 at 3.1 eV, 5.1 at 6.8 eV and 8.2 at 8.7 eV.", "Sunlight (AM1.5G) offers 2.3 mA/cm² above the band gap of 2.92 eV, of which a film 500 nm thick on a mirror, with no reflection at its front, absorbs 1.2. With only the radiative loss of a perfect absorber with that gap, a film's efficiency would be 3.0%. That is as uncertain as the absorption near the edge.", "The shift exceeds the gap that it corrects, so the strength of the absorption near the edge is uncertain. Where that absorption is strong, the index is uncertain too, even at long wavelengths. In a magnet one shift for all transitions is crude, and those within an ion's own shell, which colour many such crystals, are missing. r²SCAN+rVV10 misplaces the f levels of La and Ce, so the transitions from or to them are unreliable.", "A weaker band lies below the main absorption, and the onset at 1 per μm may be either's.", "The remaining notes are on the crystal's structure and ground state.", "The magnetic order is undecided, since the lowest states are too close to rank with confidence."]}, "run_times": {"this_property": ["HSE06 single point with band energies (8 atoms, 36 k-points, bands at 5 k-points, spin-polarised): 2.4 min on 16 vCPUs (AMD EPYC).", "r²SCAN+rVV10 single point with independent-particle optics, 2 runs (8 atoms, 288 k-points, spin-polarised): 35 s (1 k-point for the optics, 38 empty bands) and 3.1 min (69 empty bands, k·p interpolation between the k-points) on 16 vCPUs.", "Together these used 98 vCPU-minutes."]}}